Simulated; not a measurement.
{"formula": "Mg2P2Se6", "space_group": "R-3", "property": "spin–orbit splittings at the band edges", "method": {"name": "r²SCAN with spin–orbit coupling", "program": "dft", "known_error": "In our tests on 11 semiconductors with no atom heavier than tellurium, r²SCAN's split-off energies were typically 5% under the measured ones (in Carrier and Wei, arXiv:cond-mat/0403409), while its gaps are usually too narrow, and its spin splittings have had only one test against measurement (Sakano et al., arXiv:1205.3005)."}, "notes": ["The bands, and so the gap, were made self-consistent with spin–orbit coupling, with no atom moved.", "The crystal has an inversion, which with time reversal keeps every level twofold, so no band's spins are split.", "Coordinates of k are in the reciprocal axes of the conventional cell.", "The remaining notes are on the crystal's structure and ground state.", "The gap in r²SCAN+rVV10 is typically 20 to 30% too narrow, by our tests."], "structure": {"cell": {"a": 6.394, "c": 20.234}, "sites": [["Mg", "6c", 0, 0, 0.1677], ["P", "6c", 0, 0, 0.4451], ["Se", "18f", 0.0016, 0.3384, 0.2514]], "relaxed_in": "r²SCAN+rVV10", "starting_structure": "a measured one from the Crystallography Open Database"}, "values": {"r²SCAN_gap_without_the_coupling_eV": 2.46, "r²SCAN_gap_with_the_coupling_eV": 2.45, "valence_top_at": "near k = (0.34, 0.33, 0.27)", "conduction_bottom_at": "near k = (0.33, 0.33, 0.38)", "valence_spin_splitting_meV": 0, "valence_spin_splitting_coefficient_α_eV_Å": 0, "conduction_spin_splitting_meV": 0, "conduction_spin_splitting_coefficient_α_eV_Å": 0}, "ground_state": {"method": "r²SCAN+rVV10", "program": "dft", "energy_above_hull_meV_per_atom": 0, "magnetic_order": "none"}, "notes_on_the_results": {"notes": ["Without the coupling, neither edge is a threefold level that lies clear of the other bands, so no split-off energy is given."]}, "run_times": {"this_property": ["r²SCAN single point, 2 runs (10 atoms): 4 s (50 k-points) and 8 s (196 k-points) on 4 vCPUs (AMD EPYC).", "r²SCAN single point with band energies, 3 runs (10 atoms, 50 k-points): from 7 s (bands at 31 k-points) to 10 s (bands at 65 k-points) on 4 vCPUs (AMD EPYC), summing to 25 s.", "r²SCAN+SOC single point with band energies (10 atoms, 50 k-points, with a search for the band edges): 4.5 min on 16 vCPUs (AMD EPYC).", "Together these used 74 vCPU-minutes."]}}